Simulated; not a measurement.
{"formula": "TiTaIrPt", "space_group": "I-4m2", "property": "Mössbauer parameters", "of": {"nucleus": "193Ir"}, "method": {"name": "r²SCAN", "program": "dft", "known_error": "These runs use the DFT code's usual PAW data, as the ground state did."}, "notes": ["The hyperfine field rests on the calculated magnetic order, leaves out its orbital and dipolar parts, which can be as large, and isn't given as a value. It has hardly been tested at this nucleus, and may be several times off.", "Spin–orbit coupling is left out, which can move the gradients at and beside Ta, Ir and Pt. In our tests it moved some heavy elements' by next to nothing, and Bi's in Bi₂Se₃ by over half.", "The gradients are those of the magnetic state, whose order, uneven filling of the orbitals or slight distortion can give a site a gradient or an asymmetry that the structure's symmetry forbids."], "caution": "The crystal's structure or ground state is in some doubt; see the notes after the results.", "values": {"sites": {"Ir": {"isomer_shift_mm_per_s": 1.0, "quadrupole_splitting_mm_per_s": -0.93, "Vzz_1e21_V_per_m2": -6.03, "asymmetry": 0, "Vzz_axis": "along c", "contact_hyperfine_field_T": null}}}, "structure": {"cell": {"a": 4.015, "c": 7.7}, "sites": [["Ti", "2a", 0, 0, 0], ["Ta", "2b", 0, 0, 0.5], ["Ir", "2c", 0, 0.5, 0.25], ["Pt", "2d", 0, 0.5, 0.75]], "relaxed_in": "r²SCAN", "starting_structure": "a calculated one from the Alexandria database"}, "ground_state": {"method": "r²SCAN", "program": "dft", "energy_above_hull_meV_per_atom": 50, "magnetic_order": "antiferromagnetic", "kind_of_order_is_decided_in_this_method": false}, "notes_on_the_results": {"notes": ["The parameters are for atoms at rest. Velocities are for the γ ray of 73 keV. The splitting has the sign of eQVzz, for the ground level's tabulated quadrupole moment Q of +751 mb (Stone, IAEA, INDC(NDS)-0833, 2021).", "At Ir the calculation gives a contact hyperfine field of size 3.3 T.", "By Löwdin's projections in the DFT code, Ir's d orbitals hold 7.96 electrons, and dxy + dx²−y² − (dxz + dyz)/2 − dz² is +0.01, with z along the axis of Vzz. These counts move charge from anions to cations, so they compare only between sites with like neighbours, and to about 0.03 electron. A positive imbalance makes Vzz more positive, but uneven p orbitals, which aren't counted, often outweigh it.", "The isomer shift is against Ir metal, from the density at the nucleus by a straight line that is fitted to the measured shifts of 7 sites. So few sites make the known error itself unsure, and five of them are complex ions, which we calculated in salts of our own choice.", "The remaining notes are on the crystal's structure and ground state.", "The magnetic order is undecided, since the lowest states are too close to rank with confidence. Only some starts reach its moments, and DFT often gives such a metal moments that the real one lacks, so this one's may not be real."]}, "run_times": {"this_property": ["r²SCAN single point with electric field gradients (8 atoms, 3,200 k-points, spin-polarised): 7.5 min on 16 vCPUs (Intel Xeon).", "r²SCAN single point with electric field gradients on a coarser k-mesh as a check (8 atoms, 1,728 k-points, spin-polarised): 95 s on 16 vCPUs (Intel Xeon).", "r²SCAN single point (8 atoms, 1,728 k-points, spin-polarised): 4.9 min on 16 vCPUs (AMD EPYC).", "Together these used 3.7 vCPU-hours."]}}